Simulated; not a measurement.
{"formula": "CsMgCo2Br8", "space_group": "P-1", "property": "magnetic ground state among collinear orders", "method": {"name": "r²SCAN+U+rVV10 (U = 2.3 eV on Co)", "program": "dft", "known_error": "On oxides and halides with a U in our tests, it told rightly whether a magnet has a net moment or is an antiferromagnet in 158 of 184, missed measured ordered moments by 0.3 μB on average, and gave an order to 10 of 11 that really have none. Its competing phases and elements may have used any of our builds. Put on one zero, their energies agreed within 0.13 meV per atom in nine of ten, but about one magnetic run in fifty ended in another state."}, "notes": ["The moments are spins alone, and a site's is that within a sphere whose radius is about 0.4 of its atom's shortest bond.", "A label such as Br3 counts that element's sites, in the structure's order."], "caution": "Some of these results are doubtful; see the notes after them.", "structure": {"cell": {"a": 6.609, "b": 6.632, "c": 10.073, "alpha": 71.04, "beta": 71.58, "gamma": 60.2}, "sites": [["Cs", "1a", 0, 0, 0], ["Mg", "1h", 0.5, 0.5, 0.5], ["Co", "2i", 0.2408, 0.251, 0.2599], ["Br", "2i", 0.1262, 0.4295, 0.6616], ["Br", "2i", 0.2222, 0.8776, 0.333], ["Br", "2i", 0.3128, 0.3435, 0.0063], ["Br", "2i", 0.4316, 0.7782, 0.6668]], "relaxed_in": "r²SCAN+U+rVV10 (U = 2.3 eV on Co)", "starting_structure": "a calculated one from the Alexandria database"}, "values": {"magnetic_order": "antiferromagnetic", "kind_of_order_is_decided_in_this_method": false, "net_moment_μB_per_formula_unit": 0.0, "site_moments_μB": {"Co": [2.62, -2.62], "Br3": [0.15, -0.15], "Br2": [0.04, -0.04], "Br4": [0.05, -0.05], "Br1": [0.06, -0.06]}, "list_of_orders": [{"order": "parallel spins", "energy_meV_per_magnetic_atom": 0}, {"order": "the ground state's order (spins opposed in 2/3 of the Co–Co pairs at 5.88 Å and 1/3 at 6.16 Å)", "energy_meV_per_magnetic_atom": 4.0}, {"order": "spins opposed in all of the Co–Co pairs at 5.88 Å and none at 6.16 Å", "energy_meV_per_magnetic_atom": 4.0}, {"order": "spins opposed in 2/3 of the Co–Co pairs at 5.88 Å and 2/3 at 6.16 Å", "energy_meV_per_magnetic_atom": 6.0}]}, "ground_state": {"method": "r²SCAN+U+rVV10", "program": "dft", "energy_above_hull_meV_per_atom": 97}, "notes_on_the_results": {"notes": ["By their coarse meshes of k-points, the list's energies can be several meV off.", "The crystal's relaxation began in space group R-3 with 12 atoms in the primitive cell, and didn't keep that symmetry.", "The magnetic order is undecided, since the lowest states are too close to rank with confidence. One of them has a net moment of 5.0 μB per formula unit, and the values are for another. Spins are parallel out to 5.88 Å, and opposed in all of the Co–Co pairs at 5.91 Å and in none at 6.11 Å. The spins form (010) layers 2.8 Å apart, two up and two down.", "This is the lowest state found from 16 collinear starts. The list's distances and energies, per Co, are from rougher runs with fewer k-points, on the structure relaxed from parallel spins. With the two compared states relaxed and with the full k-points, this state lies 1.5 meV per Co below parallel spins. The list leaves out further states, from +6.4 up.", "The electrons with a U may settle in several states, and this is the lowest that a search found in this cell.", "The ground state's Fermi level lies about 0.1 eV below a gap of about 2.7 eV, with 2 holes between them for every 24 atoms.", "The crystal comes out as a metal with its U, which suits insulators: a U favours moments, and an order of charges or orbitals that would open a gap can be missed."]}}